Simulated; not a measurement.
{"formula": "Mg3Ag4Zn2", "space_group": "C2/m", "property": "orbital make-up of the electronic states", "method": {"name": "r²SCAN, with Löwdin's projections of the states", "program": "our DFT code", "known_error": "In our tests on 61 crystals, our DFT code and VASP agreed within 0.05 eV on a centre and 1 point on a share nine times in ten, but another choice of orbitals often changes a share by 10 to 60% of itself, and typically moves a centre by 0.1 eV, or by 0.3 for an early metal's d and 0.7 for a metal's p."}, "notes": ["Our DFT code projects the states on free atoms' orbitals, made orthogonal by Löwdin's method, and our own script averages over energy, so counts and shares are approximate.", "A shell's centre is the mean energy of the middle 80% of its filled states, over all its element's atoms, and its marks are the means around their 10% and 90% points. Its count includes its share of the bonds, so a formally empty shell has one too.", "In our tests against measurement (in arXiv:1505.05245 and arXiv:2007.11150), r²SCAN put the d states of Zn and Cd 1.6 to 3.2 eV too high.", "Energies are from the Fermi level, and states are counted down to −12 eV, or −17 for Zn 3d. A shell may have gaps between its marks, so its centre is a mean and needn't be a level. Weight in a distant band can pull a mark far out, and the centre too.", "Densities of states are of both spins, and are converged to about 5%, except beside narrow peaks and in dips. Those at the Fermi level are averaged over about 0.1 eV, so beside a steep edge they take in its tail."], "caution": "Some of these results are doubtful; see the notes after them.", "structure": {"cell": {"a": 7.924, "b": 4.565, "c": 8.447, "beta": 89.74}, "sites": [["Mg", "2a", 0, 0, 0], ["Mg", "4i", 0.3333, 0, 0.5719], ["Ag", "4i", 0.0003, 0, 0.3306], ["Ag", "4i", 0.3335, 0, 0.8951], ["Zn", "4i", 0.3334, 0, 0.2218]], "relaxed_in": "r²SCAN", "starting_structure": "a calculated one from the Alexandria database"}, "values": {"filled_shells": {"Ag 4d": {"electrons_per_atom": 9.9, "centre_eV": -5.4, "lower_mark_eV": -6.3, "upper_mark_eV": -4.6}, "Zn 3d": {"electrons_per_atom": 10.0, "centre_eV": -7.6, "lower_mark_eV": -7.7, "upper_mark_eV": -7.0}}, "states_at_the_fermi_level_per_eV_per_atom": 0.24, "mean_states_per_eV_per_atom_in_ranges_from_the_fermi_level": {"−1.5 to 0 eV": 0.29, "−0.3 to 0 eV": 0.26, "0 to 0.3 eV": 0.22, "0 to 1.5 eV": 0.21}, "shares_at_the_fermi_level_percent": {"Ag 4d": 5, "the rest": 95}, "states_at_the_fermi_level_per_eV_per_atom_of_its_element": {"Ag 4d": 0.026, "Zn 3d": 0.004}}, "ground_state": {"method": "r²SCAN", "program": "our DFT code", "energy_above_hull_meV_per_atom": 44, "magnetic_order": "none"}, "notes_on_the_results": {"notes": ["Within 1.5 eV of the Fermi level the density of states, per eV and atom and averaged over about 0.1 eV, is highest (0.33) at −1.20 eV. Within 1.5 eV of the Fermi level it is lowest (0.17) at +1.25 eV.", "The rest of the states lies in shells that aren't named, such as most elements' outer s, or in no orbital, as between the atoms. At the Fermi level it is so large that the named shells are a poor description. Most metals' empty p shells aren't projected on, so their neighbours' counts and shares take in part of that weight.", "The remaining notes are on the crystal's structure and ground state.", "The crystal's structure is within 0.1 Å of space group P-3m1."]}, "run_times": {"this_property": ["Our DFT code, r²SCAN single point with density of states (9 atoms, 405 k-points, 2,312-point k-mesh for the density of states): 38 s on 16 vCPUs (AMD EPYC)."]}}